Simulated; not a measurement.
{"formula": "MnCoGe", "space_group": "P3m1", "property": "electric field gradients and quadrupole couplings", "method": {"name": "r²SCAN", "program": "dft", "known_error": "In our tests on 74 crystals, none a known magnet or with a U, 83 quadrupole couplings lay typically 10% from the measured ones, but small ones can be far off, and in four salts with nearly degenerate d orbitals Fe's Mössbauer splittings were mostly 1.6 to 3 times too large."}, "notes": ["The gradients are for atoms at rest. Vzz is the tensor's principal value of largest size. A coupling is the size of eQVzz/h, for the isotope's tabulated quadrupole moment Q (Stone, IAEA, INDC(NDS)-0833, 2021). A site's number counts its element's sites in the structure's order.", "The gradients are those of the magnetic state, whose order, uneven filling of the orbitals or slight distortion can give a site a gradient or an asymmetry that the structure's symmetry forbids. Where it makes a site's atoms differ, the largest is given. An NQR line leaves out the hyperfine field of that order, which would split it.", "The remaining notes are on the crystal's structure and ground state.", "r²SCAN puts the magnetic metals Cr, Fe and Co too low in energy beside many of their compounds, so one that has been made can seem unstable, most of all where that element is among its competing phases.", "r²SCAN can give a metal moments that are too large, or that the real one lacks, and can choose the wrong order.", "r²SCAN's large moments on Mn made several metals' volumes over 5% too large in our tests."], "caution": "The crystal's structure or ground state is in some doubt; see the notes after the results.", "values": {"sites": {"Mn1": {"Vzz_1e21_V_per_m2": -1.3, "asymmetry": 0.0, "isotope": "55Mn", "quadrupole_coupling_size_MHz": 10.4, "highest_NQR_line_MHz": 3.12}, "Mn2": {"Vzz_1e21_V_per_m2": -0.94, "asymmetry": 0.0, "isotope": "55Mn", "quadrupole_coupling_size_MHz": 7.54, "highest_NQR_line_MHz": 2.26}, "Co1": {"Vzz_1e21_V_per_m2": 8.06, "asymmetry": 0.0, "Vzz_axis": "along c (towards a neighbouring Ge)", "isotope": "59Co", "quadrupole_coupling_size_MHz": 81.8, "highest_NQR_line_MHz": 17.5}, "Co2": {"Vzz_1e21_V_per_m2": 2.22, "asymmetry": 0.0, "Vzz_axis": "along c (towards a neighbouring Ge)", "isotope": "59Co", "quadrupole_coupling_size_MHz": 22.5, "highest_NQR_line_MHz": 4.82}, "Ge1": {"Vzz_1e21_V_per_m2": 9.82, "asymmetry": 0.0, "isotope": "73Ge", "quadrupole_coupling_size_MHz": 46.6, "highest_NQR_line_MHz": 7.76}, "Ge2": {"Vzz_1e21_V_per_m2": 9.93, "asymmetry": 0.0, "isotope": "73Ge", "quadrupole_coupling_size_MHz": 47.1, "highest_NQR_line_MHz": 7.85}}}, "structure": {"cell": {"a": 4.05, "c": 5.414}, "sites": [["Mn", "1a", 0, 0, 0], ["Mn", "1a", 0, 0, 0.4982], ["Co", "1b", "1/3", "2/3", 0.2178], ["Co", "1c", "2/3", "1/3", 0.7159], ["Ge", "1b", "1/3", "2/3", 0.7556], ["Ge", "1c", "2/3", "1/3", 0.26]], "relaxed_in": "r²SCAN", "starting_structure": "a calculated one from the Materials Project"}, "ground_state": {"method": "r²SCAN", "program": "dft", "energy_above_hull_meV_per_atom": 66, "magnetic_order": "antiferromagnetic", "kind_of_order_is_decided_in_this_method": false}, "notes_on_the_results": {"notes": ["By Löwdin's projections, Co1's d orbitals hold 7.99 electrons, and dxy + dx²−y² − (dxz + dyz)/2 − dz² is +0.13, with z along the axis of Vzz; Co2's d orbitals hold 8.00 electrons, and dxy + dx²−y² − (dxz + dyz)/2 − dz² is −0.07, with z along the axis of Vzz. These counts move charge from anions to cations, so they compare only between sites with like neighbours, and to about 0.03 electron. A positive imbalance makes Vzz more positive, but uneven p orbitals, which aren't counted, often outweigh it.", "At Mn1, Mn2, Ge1 and Ge2, a coarser mesh of k-points may change the gradient by up to a quarter, or by 0.04 × 10²¹ V/m² where it is small.", "The remaining notes are on the crystal's structure and ground state.", "The crystal's structure is within 0.1 Å of space group P6_3mc.", "The crystal's relaxation began in space group P6_3/mmc with 6 atoms in the primitive cell, and didn't keep that symmetry.", "The crystal lies 66 meV per atom above another structure of this formula, one built by analogy with a form of MnRhGe, in space group Ima2.", "Another structure of this formula, one from the Materials Project in space group Pnma, lies 45 meV per atom below the crystal.", "The magnetic order is undecided, since the lowest states are too close to rank with confidence.", "Against the structure on which the magnetic orders were first compared, the lowest one's relaxation strains the crystal by up to 1.4% and shifts atoms by up to 0.14 Å."]}, "run_times": {"this_property": ["r²SCAN single point with electric field gradients, 2 runs (12 atoms, spin-polarised): 19 s (576 k-points) and 42 s (1,458 k-points) on 16 vCPUs (AMD EPYC).", "r²SCAN single point (12 atoms, 720 k-points, spin-polarised): 21 s on 16 vCPUs (AMD EPYC).", "Together these used 22 vCPU-minutes."]}}